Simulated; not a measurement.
{"material": "amorphous W₇₀B₁₈Nb₁₂", "nominal_atomic_percent": {"B": 18.0, "Nb": 12.0, "W": 70.0}, "how_its_cells_were_made": "The learned potential PET-MAD-S 1.6 cooled 6 melts of about 100 atoms (starting temperature 4500 K) at 120 K/ps, with its pressure corrected to DFT's, to 45% of their starting temperature, and then to 300 K in a few ps. VASP, in r²SCAN at one k-point, without spin, then relaxed each glass's atoms and volume at 0 K. So fast a quench leaves more disorder than a real glass has, and the composition may really crystallise or unmix.", "cell": "Number 1 of 6. One cell's values scatter about the glass's.", "atoms_in_the_cell": {"B": 18, "Nb": 12, "W": 70}, "structure": {"method": "A learned potential's quench, relaxed in r²SCAN by VASP.", "cubic_cell_side_angstrom": 11.381, "positions_angstrom": {"B": [[5.79, 6.07, 6.14], [7.17, 10.34, 6.46], [1.91, 9.93, 5.18], [8.62, 3.58, 5.49], [7.49, 3.73, 0.79], [4.5, 7.24, 4.88], [10.41, 7.44, 2.25], [7.35, 6.43, 10.44], [9.04, 8.19, 5.21], [8.39, 0.48, 0.43], [3.62, 2.21, 8.39], [9.56, 4.79, 4.34], [1.71, 2.46, 0.38], [2.79, 10.78, 2.01], [5.78, 11.32, 6.88], [9.59, 5.29, 8.2], [10.99, 8.87, 8.2], [4.77, 6.77, 0.96]], "Nb": [[0.16, 0.18, 4.51], [9.39, 7.37, 9.42], [6.23, 9.29, 8.3], [5.99, 8.15, 2.71], [5.07, 10.75, 1.97], [10.14, 4.99, 2.06], [6.13, 8.45, 11.13], [11.18, 3.36, 11.17], [10.61, 2.64, 8.74], [8.37, 5.96, 6.01], [6.15, 3.81, 5.83], [4.92, 4.11, 1.31]], "W": [[10.36, 0.51, 10.56], [10.75, 11.04, 7.85], [10.7, 4.39, 6.32], [6.21, 11.17, 10.38], [0.87, 2.33, 2.62], [4.02, 9.84, 6.11], [11.22, 6.41, 0.2], [4.98, 6.36, 9.95], [4.71, 4.27, 8.05], [3.64, 6.35, 2.85], [3.93, 11.29, 8.4], [6.01, 1.9, 8.13], [3.59, 10.97, 11.14], [6.85, 5.82, 1.13], [1.12, 4.85, 4.03], [5.93, 10.66, 4.53], [3.4, 5.05, 5.8], [3.67, 8.76, 9.47], [1.84, 9.03, 7.5], [10.8, 9.18, 0.53], [8.73, 10.01, 10.16], [7.83, 0.67, 3.0], [1.1, 0.22, 0.91], [5.45, 1.88, 3.53], [6.72, 8.21, 5.45], [11.13, 9.23, 5.81], [9.24, 2.44, 1.37], [10.14, 1.81, 6.39], [2.97, 0.4, 4.02], [1.22, 10.39, 9.79], [10.21, 0.12, 2.08], [7.56, 3.74, 3.19], [2.12, 7.48, 5.28], [6.46, 1.73, 1.01], [3.45, 1.77, 1.48], [10.83, 6.89, 4.49], [1.42, 2.61, 5.31], [4.5, 7.37, 7.28], [7.01, 6.26, 8.21], [4.25, 1.55, 6.03], [6.36, 4.11, 10.17], [1.23, 7.0, 2.4], [2.98, 3.94, 10.31], [8.16, 0.35, 8.07], [1.71, 0.38, 6.8], [9.99, 2.58, 3.92], [7.6, 10.04, 1.29], [8.15, 3.56, 7.78], [5.86, 5.61, 3.96], [8.13, 2.12, 10.26], [0.77, 9.43, 3.12], [8.8, 8.92, 7.33], [1.83, 1.51, 9.74], [8.97, 10.86, 5.31], [2.46, 6.21, 8.23], [0.91, 7.82, 9.82], [8.95, 4.84, 10.49], [8.38, 6.7, 3.41], [2.78, 6.39, 11.31], [4.72, 1.99, 10.39], [2.44, 8.87, 0.82], [11.19, 6.88, 7.23], [0.32, 5.18, 9.2], [1.85, 4.45, 1.42], [1.97, 3.47, 7.62], [7.42, 1.53, 5.65], [8.67, 7.52, 0.8], [3.44, 3.47, 3.67], [3.45, 9.04, 3.51], [9.3, 9.23, 3.17]]}}, "density": {"method": "The volume that VASP's r²SCAN gave after the learned potential's quench.", "known_error": "Against 31 measured amorphous metals it was 3% high on average, and its root-mean-square error in a change was 9%.", "g_per_cm3": 16.0}, "resistivity": {"method": "Calculated by the Kubo–Greenwood formula, in r²SCAN without spin, by our plane-wave PAW DFT code, at 500 eV on a shifted 3×3×3 mesh. The formula's delta function is broadened to a half-width of 0.1 eV at 1/e of its height. The conductivity is averaged over the axes. The structure is VASP's relaxed one, with no thermal motion, so the temperature enters only by the Fermi function. Spin–orbit coupling, localisation beyond the cell, and a real sample's impurities, voids and surfaces are left out.", "known_error": "It narrowly missed our bar on 93 measured amorphous metals with under 40% of Mn, Fe and Co. It was about 10% low on average, and the root-mean-square error of the logarithm was 26% (32% among films), against 53% for one constant. By a split made afterwards, the 71 that are based on transition metals give 21% against 28%, with 83% of clearly different pairs in the right order, where our bar is 85%. All ten that measure over 300 µΩ cm came out at 0.4 to 0.7 of that. Only one of the 93 held nitrogen, and none was a boride or phosphide of an early transition metal.", "cautions": ["Some of these results are doubtful; see the notes after them."], "at_300_k_microohm_cm": 160.0, "at_other_broadenings_microohm_cm": {"0.05 eV": 183.0, "0.2 eV": 154.0, "0.4 eV": 148.0}, "notes_on_the_results": {"cautions": ["In this cell, the program found no broadening at which the conductivity is level at 300 K.", "Among the checked alloys that were calculated at 100 to 200 µΩ cm, one constant did as well as this method (22%), so a small difference from another such alloy may not be real."]}}, "density_of_states": {"method": "Our sums over the same levels, in r²SCAN without spin, by our plane-wave PAW DFT code, each broadened by exp(−x²/s²) with s = 0.15 eV, and counting both spins.", "known_error": "It wasn't checked against measurements. A measured Sommerfeld coefficient is larger than the bare one, by the electrons' coupling to vibrations and spins.", "at_the_fermi_level_per_ev_and_atom": 0.52}, "run_times": ["r²SCAN ground state and Kubo–Greenwood sums in our DFT code (100 atoms): 255 s on 16 vCPUs (AMD EPYC)."]}